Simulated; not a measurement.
{"formula": "Sr2Ni4BiSb3", "space_group": "P-4m2", "property": "plasma frequency and Fermi velocity", "method": {"name": "r²SCAN", "program": "The DFT code and BoltzTraP2 26.3.1", "known_error": "In our tests on 28 metals, its plasma frequencies missed the measured ones by 13% in the median and were mostly too high, most of all in the magnets Fe and FeSn, at 1.7 and 2.6 times the measured."}, "notes": ["BoltzTraP2 interpolated the bands from 605 irreducible k-points. The sums over the Fermi surface are at 300 K, without spin–orbit coupling. The plasma frequency is Drude's, unscreened. All electrons are taken to have one mean free path λ, which isn't calculated. Correlations that make electrons heavier are left out."], "values": {"plasma_frequency_eV": 3.45, "rms_fermi_velocity_1e5_m_per_s": 4.29, "resistivity_times_mean_free_path_1e-16_ohm_m2": 19.2, "lowest_plasma_frequency_eV": 2.22, "highest_plasma_frequency_eV": 3.93, "resistivity_times_mean_free_path_along_best_axis_1e-16_ohm_m2": 15.2, "resistivity_times_mean_free_path_along_worst_axis_1e-16_ohm_m2": 41.8}, "structure": {"cell": {"a": 4.54, "c": 10.265}, "sites": [["Sr", "2g", 0, 0.5, 0.2368], ["Ni", "1a", 0, 0, 0], ["Ni", "1b", 0.5, 0.5, 0], ["Ni", "2g", 0, 0.5, 0.6293], ["Bi", "1c", 0.5, 0.5, 0.5], ["Sb", "1d", 0, 0, 0.5], ["Sb", "2g", 0, 0.5, 0.878]], "relaxed_in": "r²SCAN", "starting_structure": "a calculated one from the Alexandria database"}, "ground_state": {"method": "r²SCAN", "program": "dft", "energy_above_hull_meV_per_atom": 34, "magnetic_order": "none"}, "notes_on_the_results": {"notes": ["The plasma frequency is 3.93 eV in the ab plane and 2.22 along c, with a root mean square of 3.45. On their own k-mesh, these sums have 0.53 states per eV and atom at the Fermi level.", "The resistivity times λ is 15.2 × 10⁻¹⁶ Ω m² in the ab plane and 41.8 along c, with a harmonic mean of 19.2."]}, "run_times": {"this_property": ["r²SCAN single point with band energies (10 atoms, 216 k-points, bands at 50 k-points): 46 s on 4 vCPUs (Intel Xeon).", "r²SCAN single point with band energies, 6 runs (10 atoms, 216 k-points): from 15 s (bands at 105 k-points) to 41 s (bands at 320 k-points) on 16 vCPUs (AMD EPYC), summing to 3.0 min.", "BoltzTraP2, band interpolation and Boltzmann transport, 4 runs (10 atoms, 6 bands): from 4 s (50 irreducible k-points) to 8 s (605 irreducible k-points) on 4 vCPUs (AMD EPYC), summing to 22 s.", "Together these used 52 vCPU-minutes."]}}